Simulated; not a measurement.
{"series": "Loss of X from CrX2 as a radical, in the gas", "what_changes": "the ligand X", "about": "These values are gathered from the members' own records, and the series may have further members that aren't given here. A pair of members is compared in the methods that have both. The methods disagree on it if two put it in opposite orders, each by more than any stated margin, and it's otherwise too close to tell if one is within that margin. Signs are counted likewise. A percentage is null where the mean size is within the margin. Agreement between methods doesn't show that they're right.", "quantities": [{"quantity": "the reaction's enthalpy at 298 K, in kJ/mol", "methods_and_checks": ["Single points, in Gaussian bases, on PBE0-D3(BJ) structures, with shared vibrational and spin–orbit terms. CCSD(T) is in a triple-zeta basis, with MP2's correction to quadruple zeta. A member may never have been made. The check that follows covers only the members that are marked as within it. On 30 measured transition metals' bond enthalpies (nearly all to F, Cl or methyl, and none of them to Zr or Hf), ωB97M-V is off by a mean of 18 kJ/mol (4.8%), and passes the marks that were set beforehand."], "members": [{"member": "CrCp2 (X = Cp)", "note": "ωB97M-V's reaction energy is 52 kJ/mol below CCSD(T)'s 444 (both electronic), so the main value is unsure. In ωB97M-V the quintet of CrCp2 is only 20 kJ/mol higher, which is too little to be sure of its spin. The DFT code warned of CrCp2 in CCSD(T) (reference not lowest), so that method's value is less sure. The DFT code warned of CrCp in CCSD(T) (reference not lowest), so that method's value is less sure. Its own record has more doubts.", "ωB97M-V": 378.5, "PBE0-D3(BJ)": 368.6, "r²SCAN-D4": 396.5, "ωB97M(2)": 459.0, "CCSD(T)": 430.2}, {"member": "CrF2 (X = F)", "note": "It's within the check. CCSD(T) is unsure for CrF, whose T1 diagnostic is 0.062.", "ωB97M-V": 497.2, "PBE0-D3(BJ)": 482.7, "r²SCAN-D4": 496.3, "ωB97M(2)": 505.5, "CCSD(T)": 509.9}, {"member": "CrCl2 (X = Cl)", "note": "It's within the check. CCSD(T) is unsure for CrCl, whose T1 diagnostic is 0.110.", "ωB97M-V": 370.3, "PBE0-D3(BJ)": 364.6, "r²SCAN-D4": 372.3, "ωB97M(2)": 380.6, "CCSD(T)": 386.5}, {"member": "CrBr2 (X = Br)", "note": "It's within the check. The DFT code warned of CrBr in CCSD(T) (reference not lowest), so that method's value is less sure.", "ωB97M-V": 296.3, "PBE0-D3(BJ)": 301.8, "r²SCAN-D4": 311.6, "ωB97M(2)": 319.8, "CCSD(T)": 318.3}, {"member": "CrI2 (X = I)", "note": "It's within the check. The DFT code warned of CrI2 in CCSD(T) (reference not lowest), so that method's value is less sure.", "ωB97M-V": 219.4, "PBE0-D3(BJ)": 231.2, "r²SCAN-D4": 240.7, "ωB97M(2)": 246.8, "CCSD(T)": 243.7}], "agreement": {"margin": 4.0, "all methods": {"on_each_member's_sign": {"agree": 5, "disagree": 0}, "on_each_pair's_order": {"agree": 9, "disagree": 0, "too_close_to_tell": 1}}, "PBE0-D3(BJ) against ωB97M-V": {"on_each_member's_sign": {"agree": 5, "disagree": 0}, "on_each_pair's_order": {"agree": 9, "disagree": 0, "too_close_to_tell": 1}, "mean_difference": -2.56, "mean_absolute_difference_as_percent_of_the_mean_size": 2.7, "mean_absolute_difference_in_changes_between_members_as_percent_of_their_mean_size": 10.7}, "r²SCAN-D4 against ωB97M-V": {"on_each_member's_sign": {"agree": 5, "disagree": 0}, "on_each_pair's_order": {"agree": 10, "disagree": 0}, "mean_difference": 11.1, "mean_absolute_difference_as_percent_of_the_mean_size": 3.3, "mean_absolute_difference_in_changes_between_members_as_percent_of_their_mean_size": 9.5}, "ωB97M(2) against ωB97M-V": {"on_each_member's_sign": {"agree": 5, "disagree": 0}, "on_each_pair's_order": {"agree": 10, "disagree": 0}, "mean_difference": 30.0, "mean_absolute_difference_as_percent_of_the_mean_size": 8.5, "mean_absolute_difference_in_changes_between_members_as_percent_of_their_mean_size": 25.3}, "CCSD(T) against ωB97M-V": {"on_each_member's_sign": {"agree": 5, "disagree": 0}, "on_each_pair's_order": {"agree": 10, "disagree": 0}, "mean_difference": 25.4, "mean_absolute_difference_as_percent_of_the_mean_size": 7.2, "mean_absolute_difference_in_changes_between_members_as_percent_of_their_mean_size": 13.5}}}, {"quantity": "the length of the bond that breaks, in Å", "methods_and_checks": ["Relaxed in PBE0-D3(BJ), in the DFT code. On 33 measured gas-phase bond lengths, PBE0-D3(BJ) is off by a mean of 0.009 Å (0.5%), and passes the marks that were set beforehand."], "members": [{"member": "CrF2 (X = F)", "PBE0-D3(BJ)": 1.765}, {"member": "CrCl2 (X = Cl)", "PBE0-D3(BJ)": 2.167}, {"member": "CrBr2 (X = Br)", "PBE0-D3(BJ)": 2.314}, {"member": "CrI2 (X = I)", "PBE0-D3(BJ)": 2.521}]}]}